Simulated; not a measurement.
{"material": "amorphous Tm₂O₃ on GaN", "family": "amorphous insulators on GaN and silicon carbide", "design": {"channel": "GaN", "host": "Tm", "guest": null, "share": 0.5, "nitrogen": 0}, "what": "one cell of amorphous Tm₂O₃", "formula": "Tm40O60", "method": "Quenched from the melt with the learned potential PET-MAD, which also gave the vibrations, and relaxed with its cell in r²SCAN (our DFT code). The gap with vibrations is from one snapshot, so its difference from the gap at rest is noisy. A gap is at Γ. It passes over one filled level for every 20 anions, and up to as many empty ones that are spread over fewer than ten atoms. The optical permittivity is from r²SCAN in VASP.", "check_against_measurements": {"summary": "Barriers for holes were compared with 18 photoemission values from three groups, mostly of simple oxides on GaN. A change of insulator within one group's values was 0.63 eV off, against 1.03 eV for predicting no change, but among the metal oxides alone it was hardly better than predicting no change. Barriers for electrons failed the same check (1.6 eV off, no better than no change), and oxynitrides, the interface's own dipole and the other properties are unchecked.", "properties": {"barrier for holes": {"bar": "missed, with an error in a change of 0.63 eV, where 0.5 was allowed and predicting no change gives 1.03", "least_change_taken_as_resolved": "0.65 eV"}}, "failed": {"barrier for electrons": "an error in a change of 1.63 eV, against a bar of 0.50 and 1.60 for predicting no change"}}, "known_limit": "Against 12 measured cases on GaN and SiC, ten of this method's conduction edges were within about 0.8 eV, as often high as low. MgO's was about 3 eV too low, and that of an oxide of Al and Ti 1.5 eV too high. So a change in the barrier for electrons between insulators was no better than predicting none. Where our DFT code holds a lanthanide's 4f shell in the core, it uses pslibrary's PAW files with an added f projector. That projector was set by agreement with VASP, so a repeat in VASP isn't wholly independent.", "caveats": ["The learned potential treated Tm as Lu. DFT has Tm with its 4f shell in the core, so the edges leave out any 4f levels.", "By our own rule, a cell is partly crystallised if its cations' strongest Bragg peak is over half a perfect crystal's. Glassy ones have 0.15 to 0.4 of it, and some lie between.", "The hybrid's gaps of these glasses can miss those of real films by about 2 eV either way. Silica's is 9.9 eV against a measured 8.9 (Afanas'ev and Stesmans, 2000), and MgO's barriers on GaN are 2.3 eV for holes and 0.1 for electrons, against a measured 1.2 and 2.8 (Supardan and colleagues, 2019)."], "quench_ps": 14.7, "partly_crystallised": true, "density_g_cm3": 9.004, "optical_permittivity_zz": 3.73, "gap_ev": {"r2scan": 4.039, "hse06": 5.03, "dielectric_dependent_pbe0": 5.932, "dielectric_dependent_pbe0_with_vibrations": 5.793}, "cations": {"Tm": {"anions_around": 6.225, "median_bond_angstrom": 2.227}}, "largest_force_left_ev_angstrom": 0.103, "structure_from_learned_potential": {"lattice_angstrom": [[11.24, 0.0, 0.0], [0.0, 11.24, 0.0], [0.0, 0.0, 11.24]], "sites_fractional": [["O", 0.1748, 0.4102, 0.2682], ["Tm", 0.4133, 0.0768, 0.0934], ["Tm", 0.8826, 0.9183, 0.1446], ["Tm", 0.5649, 0.3612, 0.1208], ["O", 0.0358, 0.8972, 0.2504], ["O", 0.791, 0.0478, 0.2578], ["O", 0.8868, 0.5955, 0.0528], ["Tm", 0.6197, 0.0947, 0.3699], ["Tm", 0.1824, 0.8441, 0.5869], ["Tm", 0.1977, 0.5712, 0.3855], ["O", 0.5567, 0.7026, 0.7392], ["O", 0.6565, 0.2371, 0.7209], ["Tm", 0.0883, 0.1165, 0.6375], ["Tm", 0.6837, 0.2411, 0.9088], ["O", 0.8132, 0.7652, 0.2387], ["O", 0.7229, 0.2674, 0.0934], ["O", 0.5555, 0.7213, 0.2578], ["O", 0.321, 0.9531, 0.4796], ["Tm", 0.3671, 0.2498, 0.341], ["O", 0.0356, 0.1441, 0.2893], ["Tm", 0.9318, 0.6942, 0.8985], ["Tm", 0.4977, 0.5467, 0.3534], ["O", 0.8238, 0.4328, 0.6059], ["O", 0.347, 0.4877, 0.4982], ["O", 0.8358, 0.8863, 0.4633], ["Tm", 0.0032, 0.4933, 0.1598], ["O", 0.4962, 0.2298, 0.9799], ["Tm", 0.2318, 0.371, 0.6239], ["O", 0.1375, 0.5471, 0.029], ["Tm", 0.5272, 0.5853, 0.9], ["O", 0.2673, 0.1408, 0.2231], ["O", 0.2067, 0.7616, 0.4143], ["Tm", 0.6924, 0.7792, 0.3805], ["O", 0.292, 0.7384, 0.6999], ["O", 0.5128, 0.1732, 0.2354], ["O", 0.7131, 0.0599, 0.926], ["O", 0.4262, 0.4019, 0.2502], ["Tm", 0.4061, 0.5996, 0.6463], ["O", 0.2559, 0.0512, 0.9815], ["O", 0.0233, 0.6023, 0.3143], ["O", 0.9297, 0.0305, 0.6993], ["Tm", 0.1813, 0.9954, 0.3282], ["Tm", 0.9042, 0.0644, 0.4183], ["O", 0.9064, 0.3667, 0.2972], ["Tm", 0.775, 0.453, 0.4061], ["O", 0.8342, 0.6729, 0.7307], ["Tm", 0.0664, 0.3058, 0.3903], ["O", 0.096, 0.4618, 0.5207], ["O", 0.0697, 0.9792, 0.4894], ["Tm", 0.1385, 0.1659, 0.084], ["O", 0.2185, 0.9985, 0.7058], ["O", 0.6079, 0.729, 0.0047], ["Tm", 0.9812, 0.7694, 0.3779], ["O", 0.5705, 0.9212, 0.4353], ["O", 0.8418, 0.8603, 0.9543], ["O", 0.475, 0.9305, 0.9885], ["O", 0.4828, 0.1833, 0.4814], ["O", 0.3378, 0.6287, 0.2519], ["O", 0.2169, 0.3118, 0.9893], ["Tm", 0.5414, 0.3199, 0.6095], ["O", 0.0924, 0.7863, 0.8621], ["O", 0.1207, 0.2731, 0.7435], ["O", 0.3799, 0.2607, 0.6965], ["O", 0.3551, 0.7149, 0.948], ["O", 0.7489, 0.1795, 0.4763], ["Tm", 0.3673, 0.0876, 0.6101], ["Tm", 0.397, 0.8135, 0.3711], ["Tm", 0.8279, 0.2437, 0.6483], ["Tm", 0.6409, 0.8897, 0.8926], ["O", 0.0315, 0.5353, 0.8023], ["Tm", 0.2863, 0.4813, 0.1273], ["Tm", 0.7157, 0.6245, 0.1225], ["O", 0.6617, 0.493, 0.2555], ["Tm", 0.3642, 0.325, 0.8788], ["O", 0.5055, 0.6965, 0.5004], ["Tm", 0.6856, 0.5793, 0.6416], ["O", 0.5426, 0.4749, 0.7329], ["O", 0.3594, 0.9121, 0.2168], ["Tm", 0.892, 0.0458, 0.8855], ["Tm", 0.5453, 0.8563, 0.6235], ["O", 0.88, 0.2438, 0.8433], ["Tm", 0.4422, 0.7779, 0.1026], ["O", 0.9724, 0.2137, 0.5258], ["O", 0.0181, 0.739, 0.5721], ["O", 0.653, 0.4864, 0.9972], ["O", 0.9662, 0.0743, 0.0551], ["O", 0.2255, 0.2159, 0.4948], ["O", 0.6047, 0.4571, 0.4931], ["Tm", 0.2032, 0.6333, 0.865], ["O", 0.9996, 0.3177, 0.0722], ["O", 0.2945, 0.4887, 0.766], ["O", 0.7022, 0.8966, 0.7078], ["Tm", 0.8718, 0.8542, 0.6441], ["Tm", 0.3089, 0.9113, 0.8592], ["Tm", 0.0427, 0.3635, 0.8909], ["O", 0.4531, 0.9691, 0.7361], ["Tm", 0.8753, 0.215, 0.1721], ["O", 0.782, 0.6354, 0.4755], ["O", 0.4199, 0.4638, 0.9992], ["Tm", 0.9686, 0.562, 0.6278]]}, "structure_after_r2scan": {"lattice_angstrom": [[11.537, -0.262, -0.345], [-0.262, 11.13, -0.135], [-0.345, -0.135, 11.101]], "sites_fractional": [["O", 0.1868, 0.3913, 0.2694], ["Tm", 0.3765, 0.0455, 0.1165], ["Tm", 0.8835, 0.9242, 0.1556], ["Tm", 0.5627, 0.3432, 0.115], ["O", 0.0343, 0.8996, 0.2751], ["O", 0.7729, 0.0509, 0.2586], ["O", 0.8752, 0.59, 0.0453], ["Tm", 0.602, 0.1073, 0.3543], ["Tm", 0.2066, 0.8541, 0.6004], ["Tm", 0.2269, 0.5693, 0.3883], ["O", 0.5715, 0.7872, 0.7131], ["O", 0.6519, 0.2559, 0.7162], ["Tm", 0.0695, 0.1299, 0.6817], ["Tm", 0.6037, 0.167, 0.8742], ["O", 0.8141, 0.7613, 0.2312], ["O", 0.6919, 0.2266, 0.0435], ["O", 0.5809, 0.6958, 0.2362], ["O", 0.3009, 0.9562, 0.4717], ["Tm", 0.3513, 0.2749, 0.3419], ["O", 0.0106, 0.1496, 0.2989], ["Tm", 0.9317, 0.6981, 0.9034], ["Tm", 0.5145, 0.5448, 0.3443], ["O", 0.8287, 0.4451, 0.6064], ["O", 0.3693, 0.4522, 0.484], ["O", 0.8445, 0.8815, 0.4571], ["Tm", 0.9982, 0.4979, 0.154], ["O", 0.4512, 0.0967, 0.9455], ["Tm", 0.2536, 0.3913, 0.6329], ["O", 0.1245, 0.5218, 0.0204], ["Tm", 0.4884, 0.5314, 0.8957], ["O", 0.2514, 0.1277, 0.2387], ["O", 0.2989, 0.7179, 0.5117], ["Tm", 0.6957, 0.7841, 0.3746], ["O", 0.3125, 0.7949, 0.7583], ["O", 0.4923, 0.1818, 0.2191], ["O", 0.6829, 0.0025, 0.8519], ["O", 0.4246, 0.4105, 0.2287], ["Tm", 0.4248, 0.665, 0.6483], ["O", 0.2131, 0.0726, 0.9975], ["O", 0.0663, 0.6144, 0.3013], ["O", 0.0208, 0.965, 0.7836], ["Tm", 0.1506, 0.0333, 0.3697], ["Tm", 0.8802, 0.0743, 0.4324], ["O", 0.9109, 0.3771, 0.2903], ["Tm", 0.7739, 0.4295, 0.4023], ["O", 0.8546, 0.7029, 0.712], ["Tm", 0.0611, 0.3165, 0.4011], ["O", 0.1127, 0.4722, 0.5243], ["O", 0.0582, 0.9894, 0.5326], ["Tm", 0.1064, 0.1756, 0.1115], ["O", 0.2388, 0.0419, 0.7238], ["O", 0.559, 0.7235, 0.9786], ["Tm", 0.962, 0.7465, 0.3659], ["O", 0.5917, 0.9389, 0.4512], ["O", 0.8661, 0.8574, 0.9727], ["O", 0.3604, 0.8765, 0.9954], ["O", 0.4794, 0.2004, 0.4722], ["O", 0.3572, 0.6594, 0.2837], ["O", 0.1935, 0.2992, 0.0006], ["Tm", 0.5332, 0.3523, 0.6075], ["O", 0.104, 0.7681, 0.9134], ["O", 0.1611, 0.29, 0.7625], ["O", 0.3901, 0.2742, 0.7069], ["O", 0.351, 0.5978, 0.0072], ["O", 0.7435, 0.2195, 0.4463], ["Tm", 0.3675, 0.1068, 0.5984], ["Tm", 0.4216, 0.8259, 0.3997], ["Tm", 0.8182, 0.2538, 0.6474], ["Tm", 0.4997, 0.8855, 0.8666], ["O", 0.0412, 0.5386, 0.7933], ["Tm", 0.284, 0.4438, 0.0979], ["Tm", 0.7016, 0.627, 0.1047], ["O", 0.6661, 0.4688, 0.244], ["Tm", 0.3079, 0.2166, 0.8796], ["O", 0.555, 0.6945, 0.487], ["Tm", 0.6943, 0.6082, 0.6163], ["O", 0.5539, 0.5274, 0.7119], ["O", 0.4362, 0.9122, 0.2355], ["Tm", 0.873, 0.0291, 0.8771], ["Tm", 0.6418, 0.9541, 0.6485], ["O", 0.9345, 0.2133, 0.8035], ["Tm", 0.4314, 0.7454, 0.1184], ["O", 0.9712, 0.2242, 0.5415], ["O", 0.0477, 0.7429, 0.558], ["O", 0.628, 0.4805, 0.0001], ["O", 0.9347, 0.0848, 0.0577], ["O", 0.2197, 0.2171, 0.486], ["O", 0.6182, 0.4634, 0.4861], ["Tm", 0.2076, 0.6249, 0.8776], ["O", 0.9763, 0.3193, 0.0659], ["O", 0.3197, 0.5384, 0.7502], ["O", 0.8222, 0.0368, 0.6434], ["Tm", 0.9277, 0.8689, 0.6322], ["Tm", 0.2051, 0.9228, 0.88], ["Tm", 0.0449, 0.3658, 0.8925], ["O", 0.4935, 0.0237, 0.7083], ["Tm", 0.8448, 0.2207, 0.1584], ["O", 0.8096, 0.632, 0.4513], ["O", 0.419, 0.3596, 0.9732], ["Tm", 0.9776, 0.5672, 0.6172]]}, "run_times": ["r²SCAN and HSE06 on the channel's crystal in our DFT code (4 atoms): 11 s on 16 vCPUs (Intel Xeon).", "melt, quench and vibrations of the glass with PET-MAD, 6 runs (100 atoms): 1,040 to 2,305 s each on 4 vCPUs (AMD EPYC, Intel Xeon).", "r²SCAN relaxation of the glass in our DFT code, 6 runs (100 atoms): 101 to 878 s each on 16 vCPUs (AMD EPYC, Intel Xeon).", "levels of the glass in our DFT code, once with HSE06 and twice with dielectric-dependent PBE0, 6 runs (100 atoms): 205 to 472 s each on 16 vCPUs (AMD EPYC, Intel Xeon).", "melt and quench of the insulator on the channel with PET-MAD, 10 runs (282 atoms): 677 to 1,463 s each on 16 vCPUs (AMD EPYC, Intel Xeon).", "r²SCAN relaxation of the stack in our DFT code, 10 runs (372 atoms): 335 to 984 s each on 16 vCPUs (AMD EPYC, Intel Xeon)."]}